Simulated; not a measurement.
{"formula": "Ca5MgZn", "space_group": "P4/mmm", "property": "plasma frequency and Fermi velocity", "method": {"name": "r²SCAN", "program": "The DFT code and BoltzTraP2 26.3.1", "known_error": "In our tests on 28 metals, its plasma frequencies missed the measured ones by 13% in the median and were mostly too high, most of all in the magnets Fe and FeSn, at 1.7 and 2.6 times the measured."}, "notes": ["BoltzTraP2 interpolated the bands from 220 irreducible k-points. The sums over the Fermi surface are at 300 K, without spin–orbit coupling. The plasma frequency is Drude's, unscreened. All electrons are taken to have one mean free path λ, which isn't calculated. Correlations that make electrons heavier are left out.", "These are the figures of the magnetic order that is given, and can change much with that order.", "The remaining notes are on the crystal's structure and ground state.", "r²SCAN can give a metal moments that are too large, or that the real one lacks, and can choose the wrong order."], "values": {"plasma_frequency_eV": 2.79, "rms_fermi_velocity_1e5_m_per_s": 4.04, "resistivity_times_mean_free_path_1e-16_ohm_m2": 28.2, "lowest_plasma_frequency_eV": 2.14, "highest_plasma_frequency_eV": 3.06, "resistivity_times_mean_free_path_along_best_axis_1e-16_ohm_m2": 24.8, "resistivity_times_mean_free_path_along_worst_axis_1e-16_ohm_m2": 38.9, "spin_polarisation_of_current_percent": -20}, "structure": {"cell": {"a": 5.185, "c": 9.057}, "sites": [["Ca", "1a", 0, 0, 0], ["Ca", "4i", 0, 0.5, 0.3043], ["Mg", "1c", 0.5, 0.5, 0], ["Zn", "1b", 0, 0, 0.5]], "relaxed_in": "r²SCAN", "starting_structure": "a calculated one from the Alexandria database"}, "ground_state": {"method": "r²SCAN", "program": "dft", "energy_above_hull_meV_per_atom": 68, "magnetic_order": "ferromagnetic"}, "notes_on_the_results": {"notes": ["The plasma frequency is 3.06 eV in the ab plane and 2.14 along c, with a root mean square of 2.79.", "The resistivity times λ is 24.8 × 10⁻¹⁶ Ω m² in the ab plane and 38.9 along c, with a harmonic mean of 28.2.", "The mean plasma frequency is 1.77 eV for the majority spin and 2.16 eV for the minority spin, which add in squares. In these sums the two spins have 0.19 and 0.44 states per eV and atom, with root-mean-square velocities of 4.65 and 3.75 × 10⁵ m/s. With one relaxation time, the current's spin polarisation is 20%, in favour of the minority spin."]}, "run_times": {"this_property": ["r²SCAN single point with band energies, 5 runs (7 atoms, 392 k-points, spin-polarised): from 14 s (bands at 40 k-points) to 27 s (bands at 320 k-points) on 16 vCPUs (AMD EPYC), summing to 1.8 min.", "BoltzTraP2, band interpolation and Boltzmann transport, 3 runs (7 atoms): from 4 s (16 bands, 40 irreducible k-points) to 4 s (17 bands, 220 irreducible k-points) on 4 vCPUs (AMD EPYC), summing to 12 s.", "Together these used 29 vCPU-minutes."]}}